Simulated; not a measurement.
{"formula": "BaGa2As2", "space_group": "P2_1/c", "property": "Raman spectrum", "method": {"name": "harmonic modes at Γ, from force constants by displacements in r²SCAN+rVV10, and Born charges and Raman tensors by perturbation theory in r²SCAN, with Placzek's formula for a powder's areas at 532 nm and 300 K, off resonance", "program": "The DFT code, with our own scripts for the modes, their symmetries and their areas", "known_error": "In our tests on 40 insulators, half of 110 measured Raman lines were met within 1.4%, and nine in ten within 7%; the line of largest area was the one that is measured strongest in 8 of 10 crystals (whose spectra we took from memory), and no efficiency was set against a measured one."}, "notes": ["Strongest means of largest area. Widths aren't calculated, and a narrow line may stand taller.", "Only a few kinds of bond are examined in naming a mode's motion, so it may also stretch others.", "The remaining notes are on the crystal's structure and ground state.", "The gap in r²SCAN+rVV10 is typically 20 to 30% too narrow, by our tests."], "caution": "Some of these results are doubtful; see the notes after them.", "structure": {"cell": {"a": 7.475, "b": 9.888, "c": 7.627, "beta": 115.39}, "sites": [["Ba", "4e", 0.0867, 0.1009, 0.2808], ["Ga", "4e", 0.4378, 0.0137, 0.7593], ["Ga", "4e", 0.4446, 0.7101, 0.8691], ["As", "4e", 0.2351, 0.6805, 0.0488], ["As", "4e", 0.2881, 0.1106, 0.9695]], "relaxed_in": "r²SCAN+rVV10", "starting_structure": "a measured one from the Crystallography Open Database"}, "values": {"lines_allowed_by_symmetry": 30, "strongest_line_cm-1": 163, "strongest_line_percent_of_area": 38, "strongest_line_efficiency_1e-9_per_cm_per_sr": 5000, "total_efficiency_1e-9_per_cm_per_sr": 13000, "lines": [{"frequency_cm-1": 41, "symmetry": "Ag", "area_percent_of_strongest": null, "kinetic_energy_and_motion": "Ba 51%, As 33%, Ga 17%"}, {"frequency_cm-1": 46, "symmetry": "Bg", "area_percent_of_strongest": null, "kinetic_energy_and_motion": "Ba 56%, As 23%, Ga 21%"}, {"frequency_cm-1": 65, "symmetry": "Ag", "area_percent_of_strongest": 10, "kinetic_energy_and_motion": "Ba 48%, As 29%, Ga 23%"}, {"frequency_cm-1": 70, "symmetry": "Ag", "area_percent_of_strongest": 9, "kinetic_energy_and_motion": "Ba 84%"}, {"frequency_cm-1": 72, "symmetry": "Bg", "area_percent_of_strongest": 7, "kinetic_energy_and_motion": "Ba 74%"}, {"frequency_cm-1": 79, "symmetry": "Bg", "area_percent_of_strongest": 4, "kinetic_energy_and_motion": "Ba 73%, As 17%"}, {"frequency_cm-1": 87, "symmetry": "Ag", "area_percent_of_strongest": 2, "kinetic_energy_and_motion": "Ga 66%, As 30%"}, {"frequency_cm-1": 91, "symmetry": "Ag", "area_percent_of_strongest": 19, "kinetic_energy_and_motion": "Ba 43%, Ga 34%, As 24%"}, {"frequency_cm-1": 92, "symmetry": "Bg", "area_percent_of_strongest": 2, "kinetic_energy_and_motion": "Ba 36%, Ga 34%, As 30%"}, {"frequency_cm-1": 99, "symmetry": "Ag", "area_percent_of_strongest": 4, "kinetic_energy_and_motion": "Ba 49%, Ga 34%, As 17%"}, {"frequency_cm-1": 99, "symmetry": "Bg", "area_percent_of_strongest": "<1", "kinetic_energy_and_motion": "Ga 72%, As 18%"}, {"frequency_cm-1": 107, "symmetry": "Ag", "area_percent_of_strongest": 3, "kinetic_energy_and_motion": "Ga 52%, As 45%"}, {"frequency_cm-1": 107, "symmetry": "Bg", "area_percent_of_strongest": 2, "kinetic_energy_and_motion": "As 48%, Ga 44%"}, {"frequency_cm-1": 116, "symmetry": "Ag", "area_percent_of_strongest": 23, "kinetic_energy_and_motion": "Ga 47%, As 46%"}, {"frequency_cm-1": 125, "symmetry": "Bg", "area_percent_of_strongest": 1, "kinetic_energy_and_motion": "Ga 47%, As 44%"}, {"frequency_cm-1": 130, "symmetry": "Bg", "area_percent_of_strongest": "<1", "kinetic_energy_and_motion": "As 42%, Ga 38%, Ba 20%"}, {"frequency_cm-1": 153, "symmetry": "Bg", "area_percent_of_strongest": 2, "kinetic_energy_and_motion": "As 67%, Ga 27%"}, {"frequency_cm-1": 163, "symmetry": "Ag", "area_percent_of_strongest": 100, "kinetic_energy_and_motion": "As 74%, Ga 23%"}, {"frequency_cm-1": 172, "symmetry": "Ag", "area_percent_of_strongest": 5, "kinetic_energy_and_motion": "As 75%, Ga 20%; stretches Ga–As"}, {"frequency_cm-1": 175, "symmetry": "Bg", "area_percent_of_strongest": 12, "kinetic_energy_and_motion": "As 67%, Ga 31%; stretches Ga–As"}, {"frequency_cm-1": 191, "symmetry": "Ag", "area_percent_of_strongest": 10, "kinetic_energy_and_motion": "Ga 50%, As 47%; stretches Ga–As"}, {"frequency_cm-1": 199, "symmetry": "Bg", "area_percent_of_strongest": "<1", "kinetic_energy_and_motion": "As 50%, Ga 49%; stretches Ga–As"}, {"frequency_cm-1": 203, "symmetry": "Ag", "area_percent_of_strongest": 6, "kinetic_energy_and_motion": "As 51%, Ga 48%; stretches Ga–As"}, {"frequency_cm-1": 205, "symmetry": "Bg", "area_percent_of_strongest": "<1", "kinetic_energy_and_motion": "As 72%, Ga 26%; stretches Ga–As"}, {"frequency_cm-1": 211, "symmetry": "Bg", "area_percent_of_strongest": 6, "kinetic_energy_and_motion": "Ga 50%, As 48%; stretches Ga–As"}, {"frequency_cm-1": 214, "symmetry": "Ag", "area_percent_of_strongest": 15, "kinetic_energy_and_motion": "As 54%, Ga 46%; stretches Ga–As"}, {"frequency_cm-1": 222, "symmetry": "Ag", "area_percent_of_strongest": 4, "kinetic_energy_and_motion": "Ga 51%, As 49%; stretches Ga–As"}, {"frequency_cm-1": 224, "symmetry": "Bg", "area_percent_of_strongest": 3, "kinetic_energy_and_motion": "Ga 57%, As 42%; stretches Ga–As"}, {"frequency_cm-1": 254, "symmetry": "Ag", "area_percent_of_strongest": 9, "kinetic_energy_and_motion": "Ga 82%, As 18%; stretches Ga–As"}, {"frequency_cm-1": 257, "symmetry": "Bg", "area_percent_of_strongest": 6, "kinetic_energy_and_motion": "Ga 82%, As 18%; stretches Ga–As"}], "optical_modes_by_where_symmetry_allows_them": {"Raman": "15Ag + 15Bg", "infrared": "14Au + 13Bu"}, "mean_electronic_permittivity": 11.51}, "ground_state": {"method": "r²SCAN+rVV10", "program": "dft", "energy_above_hull_meV_per_atom": 0, "magnetic_order": "none"}, "notes_on_the_results": {"notes": ["Its lines under 50 cm⁻¹ aren't counted among the strongest, in the shares or in the efficiencies. They lie close to the laser's own line, and their areas go nearly as the inverse square of an unsure frequency. As calculated, and in percent of the strongest line above 50 cm⁻¹, those areas are 22 at 41 and under 1 at 46 cm⁻¹.", "In the vibration at 163 cm⁻¹, with the largest move of an atom taken as 0.1 Å, the first-order changes of length include +0.07 Å for Ga–Ga (2.50 Å long), −0.01 to +0.09 Å for Ga–As (2.50 to 2.56 Å long, and changing most at 2.54) and −0.09 to +0.03 Å for Ba–As (3.26 to 3.40 Å long, and changing most at 3.40).", "For the three strongest lines above 50 cm⁻¹, the sites with at least 15% of the kinetic energy are: As2 (41%) and As1 (32%) in the Ag line at 163 cm⁻¹; Ga1 (36%) and As1 (33%) in the Ag line at 116 cm⁻¹; Ba (43%), Ga1 (18%), As1 (17%) and Ga2 (16%) in the Ag line at 91 cm⁻¹. An element's sites are numbered in the structure's order.", "With a least direct gap of only 1.58 eV in r²SCAN+rVV10, the Raman strengths are rough, and in our test a gap of 1.2 eV gave ZnO the wrong strongest line. They grow fast as a gap narrows, so any error in the gap shows in them, and a laser of 2.33 eV that is near the real gap, or above it, gives other strengths, by resonance.", "A separate calculation of its harmonic spectrum, by frozen waves, found no imaginary mode at its own wavevectors.", "The remaining notes are on the crystal's structure and ground state.", "Learned potentials relaxed some other structures of this formula and put them higher, and DFT didn't calculate them, so one may still be lower."]}, "run_times": {"this_property": ["r²SCAN+rVV10 finite-difference Γ-point phonons with their ground state (20 atoms, 45 k-points): 4.7 min on 16 vCPUs (AMD EPYC).", "r²SCAN DFPT permittivity and Born charges with their ground state (20 atoms, 45 k-points, 144-point k-mesh for the density and further k-points of its own for the field's response): 4.7 min on 16 vCPUs (AMD EPYC).", "r²SCAN DFPT Raman tensors and χ⁽²⁾ with their ground state (20 atoms, 3×3×3 k-mesh, 100-point k-mesh for the density and further k-points of its own for the field's response): 23 min on 16 vCPUs (Intel Xeon).", "Together these used 8.6 vCPU-hours."]}}